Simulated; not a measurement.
{"material": "Ba₀.₅Pb₀.₅HfO₃/LaScO₃ on Ba₀.₅Pb₀.₅HfO₃(001)", "family": "junctions of perovskite oxides", "design": {"substrate": "Ba0.5Pb0.5HfO3", "face": "001", "first": "Ba0.5Pb0.5HfO3", "second": "LaScO3"}, "junction": "Ba₀.₅Pb₀.₅HfO₃/LaScO₃ on Ba₀.₅Pb₀.₅HfO₃(001)", "structure": "perovskite", "substrate": "Ba₀.₅Pb₀.₅HfO₃", "face": "(001)", "method": {"program": "dft", "version": "0.2.0 for most permittivities and relaxations of superlattices", "settings": "PAW at 520 eV. Each layer is relaxed in r²SCAN as a strained bulk crystal. Its band edges are those of a dielectric-dependent hybrid, which is PBE0 with its share of exact exchange set once to the inverse of the layer's electronic permittivity in r²SCAN. r²SCAN adds the shifts from a finer k-mesh and from spin–orbit coupling. The potentials at the atoms of an r²SCAN superlattice line up the two layers, whose middles are held while the interfaces relax, and the barriers are the mean of its two interfaces'."}, "check_against_measurements": {"summary": "The barrier for holes was compared with five measured junctions (Schafranek et al., 2011; Treske et al., 2015; Baniecki et al., 2017; Kim et al., 2019; Hoffmann et al., 2026), which are too few for a verdict. Two of the five are photoemission values that their authors think 0.3 and 0.4 eV too small, and two more junctions were left out since laboratories disagree. Its mean error was 0.58 eV in a value, more than the measured values' mean size of 0.34 eV, and 0.43 eV in a change between two junctions, which beats predicting no change (0.73 eV) only through one of the five. Two barriers calculated as 1.1 eV were measured as 0.16 and 0.30 eV, and one calculated as −0.54 eV as 0.15 eV. HSE06, which hadn't been chosen beforehand, did better on the same five, with 0.37 eV in a value and 0.16 eV in a change. The barrier for electrons did worse than predicting no change, with a mean error of 1.2 eV on six junctions, whose values were derived from valence offsets and gaps, or from tunnelling fits that their authors call underestimates (Kim et al., 2017 and 2019; Cho et al., 2021). Alloys and the gaps are unchecked.", "properties": {"barrier for holes": {"bar": "missed, with too few cases, an error in a change of 0.43 eV, against a bar of 0.35 and 0.73 for predicting no change, and an error in a value of 0.58 eV, against a bar of 0.17", "least_change_taken_as_resolved": "0.75 eV"}}, "failed": {"barrier for electrons": "an error in a change of 0.83 eV, against a bar of 0.13 and 0.27 for predicting no change"}}, "warnings": "An alloy is one small ordered cell, the interfaces are undoped, and the atoms don't vibrate. Whether a layer could be grown, or would relax its strain, separate or take another structure, is untested. Each bulk layer keeps a centre of inversion, so a ferroelectric is calculated unpolarised. The superlattice's free planes can polarise. In five junctions with a titanate, barring their moves in the plane changed the r²SCAN line-up by up to 0.05 eV. Relaxed in the DFT code's r²SCAN, eleven alloys' lattice constants lay from 0.1% below to 0.8% above the interpolated ones, so an alloy's strains can be out by that much. Two B cations in equal amounts are in rock-salt order, whose gap may be far from a random alloy's. The layers share an AO plane at one interface and a BO₂ plane at the other, and the barriers are the mean of the two. Those planes leave no charge even where the cations' valences differ, so any electron gas is left out.", "definitions": "The barrier for electrons is the second layer's conduction edge less the first's, and that for holes is the first's valence edge less the second's. Of the four methods, the last is the result, and the only one that the check against measurements speaks of. The substrate only sets the lattice in the plane. Strain is positive under tension, against a lattice that in an alloy is interpolated linearly between calculated ones.", "barriers_from_the_first_layer_into_the_second_eV": {"r²SCAN": {"electrons": 0.246, "holes": 0.046}, "HSE06": {"electrons": 0.616, "holes": 0.258}, "dielectric-dependent hybrid": {"electrons": 0.624, "holes": 0.318}, "that hybrid with spin–orbit coupling": {"electrons": 1.217, "holes": 0.311}}, "calculated_alignment": "straddling (type I)", "layers": [{"material": "Ba₀.₅Pb₀.₅HfO₃", "is_an_ordered_model_of_an_alloy": true, "strains_along_the_cell_vectors_in_the_plane_percent": [0.0, 0.0], "principal_strains_in_the_plane_percent": [0.0, 0.0], "strain_along_the_growth_percent": 0.48, "mean_bonds_A": {"Hf–O": 2.087}, "mean_B_O_B_angles_degrees": {"in the plane": 169.5, "across the plane": 165.3}, "electronic_permittivity_r2scan": 4.97, "share_of_exact_exchange": 0.201, "orbitals_of_the_edges_r2scan": {"valence": {"O 2p": 0.79, "Pb 6s": 0.201}, "conduction": {"O 2s": 0.02, "O 2p": 0.037, "Hf 5d": 0.765, "Pb 6p": 0.173}}, "gap_eV": {"r²SCAN": 3.998, "HSE06": 4.745, "dielectric-dependent hybrid": 5.075, "that hybrid with spin–orbit coupling": 4.485}, "structure_before_relaxing_A": {"symbols": ["O", "O", "O", "O", "O", "O", "O", "O", "O", "O", "O", "O", "Hf", "Hf", "Hf", "Hf", "Ba", "Pb", "Ba", "Pb"], "cell": [[5.861, 0.0, 0.0], [0.0, 5.861, 0.0], [0.0, 0.0, 8.288]], "positions": [[1.318725, 1.611775, -0.207218], [4.249225, 1.318725, 0.207218], [1.611775, 4.542275, -0.207218], [4.542275, 4.249225, 0.207218], [0.293025, 0.0, 2.072], [2.637475, 2.9305, 2.072], [1.318725, 1.611775, 4.351218], [4.249225, 1.318725, 3.936782], [1.611775, 4.542275, 4.351218], [4.542275, 4.249225, 3.936782], [-0.293025, 0.0, 6.216], [3.223525, 2.9305, 6.216], [0.0, 0.0, 0.0], [2.9305, 2.9305, 0.0], [0.0, 0.0, 4.144], [2.9305, 2.9305, 4.144], [2.9305, 0.0, 2.072], [0.0, 2.9305, 2.072], [2.9305, 0.0, 6.216], [0.0, 2.9305, 6.216]]}, "structure_after_relaxing_A": {"symbols": ["O", "O", "O", "O", "O", "O", "O", "O", "O", "O", "O", "O", "Hf", "Hf", "Hf", "Hf", "Ba", "Pb", "Ba", "Pb"], "cell": [[5.861, 0.0, 0.0], [0.0, 5.861, 0.0], [0.0, 0.0, 8.32805]], "positions": [[1.369817, 1.560698, 8.142281], [4.288241, 1.357711, 0.002124], [1.572759, 4.503289, 8.325926], [4.491183, 4.300302, 0.185769], [0.128019, 0.235033, 2.082012], [2.692966, 2.805257, 2.082012], [1.369817, 1.560698, 4.349794], [4.288241, 1.357711, 4.161901], [1.572759, 4.503289, 4.166149], [4.491183, 4.300302, 3.978256], [5.732981, -0.235033, 6.246037], [3.168034, 3.055743, 6.246037], [0.0, -0.0, 0.0], [2.9305, 2.9305, 0.0], [0.0, -0.0, 4.164025], [2.9305, 2.9305, 4.164025], [2.967177, -0.037215, 2.082012], [0.162294, 2.766347, 2.082012], [2.893823, 0.037215, 6.246037], [-0.162294, 3.094653, 6.246037]]}}, {"material": "LaScO₃", "is_an_ordered_model_of_an_alloy": false, "strains_along_the_cell_vectors_in_the_plane_percent": [2.23, 2.23], "principal_strains_in_the_plane_percent": [2.23, 2.23], "strain_along_the_growth_percent": -1.78, "mean_bonds_A": {"Sc–O": 2.127}, "mean_B_O_B_angles_degrees": {"in the plane": 149.8, "across the plane": 144.9}, "electronic_permittivity_r2scan": 4.63, "share_of_exact_exchange": 0.216, "orbitals_of_the_edges_r2scan": {"valence": {"O 2p": 0.976, "La 5p": 0.006, "La 5d": 0.009}, "conduction": {"O 2p": 0.02, "Sc 3d": 0.629, "La 5d": 0.094, "La 4f": 0.256}}, "gap_eV": {"r²SCAN": 4.289, "HSE06": 5.619, "dielectric-dependent hybrid": 6.017, "that hybrid with spin–orbit coupling": 6.013}, "structure_before_relaxing_A": {"symbols": ["O", "O", "O", "O", "O", "O", "O", "O", "O", "O", "O", "O", "Sc", "Sc", "Sc", "Sc", "La", "La", "La", "La"], "cell": [[5.861, 0.0, 0.0], [0.0, 5.861, 0.0], [0.0, 0.0, 8.000301]], "positions": [[1.318725, 1.611775, -0.200024], [4.249225, 1.318725, 0.200024], [1.611775, 4.542275, -0.200024], [4.542275, 4.249225, 0.200024], [0.293025, 0.0, 2.000075], [2.637475, 2.9305, 2.000075], [1.318725, 1.611775, 4.200175], [4.249225, 1.318725, 3.800126], [1.611775, 4.542275, 4.200175], [4.542275, 4.249225, 3.800126], [-0.293025, 0.0, 6.000225], [3.223525, 2.9305, 6.000225], [0.0, 0.0, 0.0], [2.9305, 2.9305, 0.0], [0.0, 0.0, 4.00015], [2.9305, 2.9305, 4.00015], [2.9305, 0.0, 2.000075], [0.0, 2.9305, 2.000075], [2.9305, 0.0, 6.000225], [0.0, 2.9305, 6.000225]]}, "structure_after_relaxing_A": {"symbols": ["O", "O", "O", "O", "O", "O", "O", "O", "O", "O", "O", "O", "Sc", "Sc", "Sc", "Sc", "La", "La", "La", "La"], "cell": [[5.861, 0.0, 0.0], [0.0, 5.861, 0.0], [0.0, 0.0, 7.962329]], "positions": [[1.205024, 1.738184, 7.54866], [4.135524, 1.192316, 0.413669], [1.725476, 4.668684, 7.54866], [4.655976, 4.122816, 0.413669], [0.595166, 0.207508, 1.990582], [2.335334, 3.138008, 1.990582], [1.205024, 1.738184, 4.394833], [4.135524, 1.192316, 3.567495], [1.725476, 4.668684, 4.394833], [4.655976, 4.122816, 3.567495], [5.265834, -0.207508, 5.971747], [3.525666, 2.722992, 5.971747], [0.0, -0.0, 0.0], [2.9305, 2.9305, 0.0], [0.0, -0.0, 3.981164], [2.9305, 2.9305, 3.981164], [2.97478, -0.250791, 1.990582], [-0.04428, 2.679709, 1.990582], [2.88622, 0.250791, 5.971747], [0.04428, 3.181291, 5.971747]]}}], "superlattice": {"thicknesses_A": {"Ba₀.₅Pb₀.₅HfO₃": 22.9, "LaScO₃": 25.9}, "atoms_held": [1, 3, 6, 8, 11, 14, 17, 20, 23, 26, 29, 31, 34, 36, 39, 42, 45, 48, 51, 53, 56, 59, 63, 66, 70, 73, 76, 79, 82, 85, 89, 92, 95, 98, 102, 105, 108, 111, 115, 118], "structure_before_relaxing_A": {"symbols": ["O", "O", "O", "O", "O", "O", "O", "O", "O", "O", "O", "O", "O", "O", "O", "O", "O", "O", "O", "O", "O", "O", "O", "O", "O", "O", "O", "O", "O", "O", "O", "O", "O", "Hf", "Hf", "Hf", "Hf", "Hf", "Hf", "Hf", "Hf", "Hf", "Hf", "Hf", "Ba", "Ba", "Ba", "Pb", "Pb", "Pb", "Ba", "Ba", "Pb", "Pb", "Pb", "O", "O", "O", "O", "O", "O", "O", "O", "O", "O", "O", "O", "O", "O", "O", "O", "O", "O", "O", "O", "O", "O", "O", "O", "O", "O", "O", "O", "O", "O", "O", "O", "O", "O", "O", "O", "O", "O", "O", "Sc", "Sc", "Sc", "Sc", "Sc", "Sc", "Sc", "Sc", "Sc", "Sc", "Sc", "Sc", "Sc", "La", "La", "La", "La", "La", "La", "La", "La", "La", "La", "La", "La", "La"], "cell": [[5.861, 0.0, 0.0], [0.0, 5.861, 0.0], [0.0, 0.0, 48.779707]], "positions": [[1.369817, 1.560698, 48.593938], [1.369817, 1.560698, 8.142281], [1.369817, 1.560698, 16.470331], [4.288241, 1.357711, 8.330174], [4.288241, 1.357711, 16.658224], [1.572759, 4.503289, 48.777583], [1.572759, 4.503289, 8.325926], [1.572759, 4.503289, 16.653976], [4.491183, 4.300302, 8.513819], [4.491183, 4.300302, 16.841869], [0.128019, 0.235033, 2.082012], [0.128019, 0.235033, 10.410062], [0.128019, 0.235033, 18.738112], [2.692966, 2.805257, 2.082012], [2.692966, 2.805257, 10.410062], [2.692966, 2.805257, 18.738112], [1.369817, 1.560698, 4.349794], [1.369817, 1.560698, 12.677844], [1.369817, 1.560698, 21.005894], [4.288241, 1.357711, 4.161901], [4.288241, 1.357711, 12.489951], [4.288241, 1.357711, 20.818001], [1.572759, 4.503289, 4.166149], [1.572759, 4.503289, 12.494199], [1.572759, 4.503289, 20.822249], [4.491183, 4.300302, 3.978256], [4.491183, 4.300302, 12.306306], [4.491183, 4.300302, 20.634356], [5.732981, 5.625967, 6.246037], [5.732981, 5.625967, 14.574087], [3.168034, 3.055743, 6.246037], [3.168034, 3.055743, 14.574087], [3.168034, 3.055743, 22.902137], [-0.0, -0.0, 0.0], [-0.0, -0.0, 8.32805], [-0.0, -0.0, 16.6561], [2.9305, 2.9305, 8.32805], [2.9305, 2.9305, 16.6561], [-0.0, -0.0, 4.164025], [-0.0, -0.0, 12.492075], [-0.0, -0.0, 20.820125], [2.9305, 2.9305, 4.164025], [2.9305, 2.9305, 12.492075], [2.9305, 2.9305, 20.820125], [2.967177, 5.823785, 2.082012], [2.967177, 5.823785, 10.410062], [2.967177, 5.823785, 18.738112], [0.162294, 2.766347, 2.082012], [0.162294, 2.766347, 10.410062], [0.162294, 2.766347, 18.738112], [2.893823, 0.037215, 6.246037], [2.893823, 0.037215, 14.574087], [5.698706, 3.094653, 6.246037], [5.698706, 3.094653, 14.574087], [5.698706, 3.094653, 22.902137], [1.205024, 1.738184, 24.479051], [1.205024, 1.738184, 32.44138], [1.205024, 1.738184, 40.403709], [4.135524, 1.192316, 25.306389], [4.135524, 1.192316, 33.268718], [4.135524, 1.192316, 41.231047], [4.135524, 1.192316, 0.413669], [1.725476, 4.668684, 24.479051], [1.725476, 4.668684, 32.44138], [1.725476, 4.668684, 40.403709], [4.655976, 4.122816, 25.306389], [4.655976, 4.122816, 33.268718], [4.655976, 4.122816, 41.231047], [4.655976, 4.122816, 0.413669], [0.595166, 0.207508, 26.883302], [0.595166, 0.207508, 34.845631], [0.595166, 0.207508, 42.80796], [2.335334, 3.138008, 26.883302], [2.335334, 3.138008, 34.845631], [2.335334, 3.138008, 42.80796], [1.205024, 1.738184, 29.287553], [1.205024, 1.738184, 37.249882], [1.205024, 1.738184, 45.212211], [4.135524, 1.192316, 28.460215], [4.135524, 1.192316, 36.422544], [4.135524, 1.192316, 44.384873], [1.725476, 4.668684, 29.287553], [1.725476, 4.668684, 37.249882], [1.725476, 4.668684, 45.212211], [4.655976, 4.122816, 28.460215], [4.655976, 4.122816, 36.422544], [4.655976, 4.122816, 44.384873], [5.265834, 5.653492, 22.902138], [5.265834, 5.653492, 30.864467], [5.265834, 5.653492, 38.826796], [5.265834, 5.653492, 46.789125], [3.525666, 2.722992, 30.864467], [3.525666, 2.722992, 38.826796], [3.525666, 2.722992, 46.789125], [-0.0, -0.0, 24.89272], [-0.0, -0.0, 32.855049], [-0.0, -0.0, 40.817378], [2.9305, 2.9305, 24.89272], [2.9305, 2.9305, 32.855049], [2.9305, 2.9305, 40.817378], [2.9305, 2.9305, 0.0], [-0.0, -0.0, 28.873884], [-0.0, -0.0, 36.836213], [-0.0, -0.0, 44.798542], [2.9305, 2.9305, 28.873884], [2.9305, 2.9305, 36.836213], [2.9305, 2.9305, 44.798542], [2.97478, 5.610209, 26.883302], [2.97478, 5.610209, 34.845631], [2.97478, 5.610209, 42.80796], [5.81672, 2.679709, 26.883302], [5.81672, 2.679709, 34.845631], [5.81672, 2.679709, 42.80796], [2.88622, 0.250791, 22.902138], [2.88622, 0.250791, 30.864467], [2.88622, 0.250791, 38.826796], [2.88622, 0.250791, 46.789125], [0.04428, 3.181291, 30.864467], [0.04428, 3.181291, 38.826796], [0.04428, 3.181291, 46.789125]]}, "structure_after_relaxing_A": {"symbols": ["O", "O", "O", "O", "O", "O", "O", "O", "O", "O", "O", "O", "O", "O", "O", "O", "O", "O", "O", "O", "O", "O", "O", "O", "O", "O", "O", "O", "O", "O", "O", "O", "O", "Hf", "Hf", "Hf", "Hf", "Hf", "Hf", "Hf", "Hf", "Hf", "Hf", "Hf", "Ba", "Ba", "Ba", "Pb", "Pb", "Pb", "Ba", "Ba", "Pb", "Pb", "Pb", "O", "O", "O", "O", "O", "O", "O", "O", "O", "O", "O", "O", "O", "O", "O", "O", "O", "O", "O", "O", "O", "O", "O", "O", "O", "O", "O", "O", "O", "O", "O", "O", "O", "O", "O", "O", "O", "O", "O", "Sc", "Sc", "Sc", "Sc", "Sc", "Sc", "Sc", "Sc", "Sc", "Sc", "Sc", "Sc", "Sc", "La", "La", "La", "La", "La", "La", "La", "La", "La", "La", "La", "La", "La"], "cell": [[5.861, 0.0, 0.0], [0.0, 5.861, 0.0], [0.0, 0.0, 48.779707]], "positions": [[1.297214, 1.603617, 48.362933], [1.369817, 1.560698, 8.142281], [1.493961, 1.452213, 16.488376], [4.288241, 1.357711, 8.330174], [4.42961, 1.502178, 16.777026], [1.645175, 4.605709, 48.39507], [1.572759, 4.503289, 8.325926], [1.515009, 4.45477, 16.594973], [4.491183, 4.300302, 8.513819], [4.406232, 4.401083, 16.787112], [0.166351, -0.060418, 2.077167], [0.128019, 0.235033, 10.410062], [0.163051, 0.128184, 18.749388], [2.964133, 2.910471, 2.099059], [2.692966, 2.805257, 10.410062], [2.889677, 2.93588, 18.749418], [1.473922, 1.442441, 4.329523], [1.369817, 1.560698, 12.677844], [1.628193, 1.344813, 21.072986], [4.335627, 1.379236, 4.142018], [4.288241, 1.357711, 12.489951], [4.53049, 1.614731, 20.541909], [1.540944, 4.455298, 4.255032], [1.572759, 4.503289, 12.494199], [1.478636, 4.429463, 21.086329], [4.494273, 4.293977, 3.99903], [4.491183, 4.300302, 12.306306], [4.245654, 4.586194, 20.789859], [5.708358, 5.621001, 6.24808], [5.732981, 5.625967, 14.574087], [3.200687, 3.049334, 6.247703], [3.168034, 3.055743, 14.574087], [3.308411, 2.671577, 22.853966], [-0.026882, 0.055076, 0.022089], [0.0, 0.0, 8.32805], [0.004343, -0.01821, 16.667067], [2.9305, 2.9305, 8.32805], [2.864692, 2.955833, 16.661091], [0.002088, 0.034894, 4.166703], [0.0, 0.0, 12.492075], [-0.005697, -0.017522, 20.841159], [2.847711, 2.925775, 4.163557], [2.9305, 2.9305, 12.492075], [2.915689, 2.967936, 20.85178], [2.908449, 5.859753, 2.112311], [2.967177, 5.823785, 10.410062], [2.907849, 5.861021, 18.745505], [-0.37652, 3.082917, 2.128979], [0.162294, 2.766347, 10.410062], [-0.301225, 2.699945, 18.682258], [2.898647, 0.033867, 6.259544], [2.893823, 0.037215, 14.574087], [5.651125, 3.136195, 6.233945], [5.698706, 3.094653, 14.574087], [5.817417, 2.768834, 22.972673], [1.214419, 1.725309, 24.639508], [1.205024, 1.738184, 32.44138], [1.20701, 1.738147, 40.400492], [4.142808, 1.180129, 25.252131], [4.135524, 1.192316, 33.268718], [4.140036, 1.199114, 41.237099], [4.178902, 1.209578, 0.105284], [1.873721, 4.77134, 24.539134], [1.725476, 4.668684, 32.44138], [1.723751, 4.669631, 40.402348], [4.683385, 4.113808, 25.229776], [4.655976, 4.122816, 33.268718], [4.652745, 4.129562, 41.235525], [4.658843, 4.156496, 0.197394], [0.575611, 0.159362, 26.87803], [0.595166, 0.207508, 34.845631], [0.595762, 0.213911, 42.801425], [2.354533, 3.147261, 26.878364], [2.335334, 3.138008, 34.845631], [2.331912, 3.1396, 42.800167], [1.211772, 1.726682, 29.26736], [1.205024, 1.738184, 37.249882], [1.185872, 1.748617, 45.208695], [4.147946, 1.192956, 28.440655], [4.135524, 1.192316, 36.422544], [4.119829, 1.176029, 44.415296], [1.725808, 4.657043, 29.296822], [1.725476, 4.668684, 37.249882], [1.739891, 4.688014, 45.183305], [4.663501, 4.111296, 28.448976], [4.655976, 4.122816, 36.422544], [4.66902, 4.112457, 44.396285], [5.426629, 6.094867, 22.850321], [5.264129, 5.648652, 30.862541], [5.265834, 5.653492, 38.826796], [5.330972, 5.651215, 46.77853], [3.528279, 2.717057, 30.861917], [3.525666, 2.722992, 38.826796], [3.471242, 2.778982, 46.766092], [0.056627, -0.074434, 24.888453], [0.0, 0.0, 32.855049], [0.000457, 0.003076, 40.81175], [2.914405, 2.913199, 24.896159], [2.9305, 2.9305, 32.855049], [2.92986, 2.932663, 40.813799], [2.93188, 2.961164, -0.002115], [-0.002234, -0.018867, 28.869153], [0.0, 0.0, 36.836213], [0.018315, -0.007693, 44.77893], [2.941146, 2.930835, 28.867255], [2.9305, 2.9305, 36.836213], [2.910717, 2.937591, 44.793075], [2.978684, 5.613438, 26.852898], [2.97478, 5.610209, 34.845631], [2.977556, 5.610245, 42.807844], [5.826368, 2.638346, 26.859638], [5.81672, 2.679709, 34.845631], [5.814675, 2.681841, 42.807592], [2.969572, 0.15478, 22.903472], [2.884453, 0.246876, 30.857606], [2.88622, 0.250791, 38.826796], [2.906805, 0.25498, 46.778501], [0.049901, 3.173698, 30.851932], [0.04428, 3.181291, 38.826796], [-0.000219, 3.158729, 46.805671]]}}, "run_times": ["r²SCAN relaxation of a strained layer in the DFT code, 4 runs (20 atoms): 28 to 112 s each on 16 vCPUs (AMD EPYC, Intel Xeon).", "r²SCAN bands and permittivity of a strained layer in the DFT code, 2 runs (20 atoms): 54 to 286 s each on 16 vCPUs (AMD EPYC, Intel Xeon).", "r²SCAN, HSE06, dielectric-dependent hybrid and spin–orbit levels of a strained layer in the DFT code, 2 runs (20 atoms): 301 to 359 s each on 16 vCPUs (AMD EPYC, Intel Xeon).", "r²SCAN relaxation of the superlattice (120 atoms): 448 s on 16 vCPUs (AMD EPYC)."]}